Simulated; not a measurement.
{"formula": "HfI4", "space_group": "C2/c", "property": "refractive index and optical absorption", "method": {"name": "r²SCAN with spin–orbit coupling, by independent particles, with the shift that would give HSE06's gap without the coupling, and without excitons, local fields or phonons", "program": "dft", "known_error": "In our tests it missed 15 measured gaps of compounds of Tl, Pb or Bi by 0.4 eV on average, mostly too low, and eight refractive indices were 4% too high."}, "notes": ["Each transition is smeared by 0.1 eV, which limits how well an onset is placed.", "Local fields would lower the index and the absorption most for light polarised perpendicular to its chains.", "The onsets share the error of HSE06's gap. In our tests on 150 semiconductors to which it gave 1 to 4 eV, HSE06 missed the measured gap by 0.3 eV on average, and was up to about 1 eV too narrow in ionic ones.", "The remaining notes are on the crystal's structure and ground state.", "The gap of a halide in r²SCAN+rVV10 is typically 25 to 35% too narrow, by our tests.", "With spin–orbit coupling a gap in r²SCAN+rVV10 is usually too narrow, so it needn't be nearer the real one than the gap without."], "caution": "The crystal's structure or ground state is in some doubt; see the notes after the results.", "values": {"refractive_index_at_long_wavelengths": 2.3, "electronic_permittivity": 5.28, "refractive_index_at_589_nm": 2.5, "refractive_index_at_589_nm_by_polarisation": {"at 39° from c": 2.45, "along b": 2.52, "at 12° from a": 2.53}, "birefringence_at_long_wavelengths": 0.06, "birefringence_at_589_nm": 0.084, "abbe_number": null, "onset_of_direct_absorption_at_1_per_μm_eV": 2.78, "onset_above_band_gap_eV": 0.19, "onset_of_direct_absorption_at_10_per_μm_eV": 3.0, "direct_absorption_at_589_nm_per_μm": 0, "efficiency_of_an_ideal_solar_cell_0.5_μm_thick_by_direct_absorption_percent": 7.6}, "structure": {"cell": {"a": 11.801, "b": 11.813, "c": 12.918, "beta": 116.36}, "sites": [["Hf", "8f", 0.0772, 0.1385, 0.1248], ["I", "8f", 0.0535, 0.3658, 0.115], ["I", "8f", 0.0633, 0.1161, 0.6201], ["I", "8f", 0.1742, 0.1172, 0.37], ["I", "8f", 0.1898, 0.3759, 0.8645]], "relaxed_in": "r²SCAN+rVV10", "starting_structure": "a measured one from the Crystallography Open Database"}, "ground_state": {"method": "r²SCAN+rVV10", "program": "dft", "energy_above_hull_meV_per_atom": 0, "magnetic_order": "none"}, "notes_on_the_results": {"notes": ["Every transition is moved up by 0.53 eV, which without the coupling would make the least direct gap 2.86 eV, as in HSE06. The coupling narrows r²SCAN's least direct gap by 0.28 eV, to 2.05 eV, which the shift makes 2.58 eV. It narrows r²SCAN's band gap by 0.28 eV, and the same change turns the 2.86 eV in HSE06 into 2.58 eV.", "The polarisations' onsets lie close together: their spread, from where one reaches 1 per μm to where all do, is 0.06 eV.", "Up to 10 eV, the mean ε₂, smoothed by 0.1 eV, has peaks of 6.9 at 3.8 eV, 4.2 at 5.4 eV and 5.6 at 8.3 eV.", "The mean index rises by 0.2329 from 656 to 486 nm, for an Abbe number of 6.5, which doesn't count, since the crystal absorbs at or near those wavelengths.", "Sunlight (AM1.5G) offers 5.2 mA/cm² above the band gap of 2.58 eV, of which a film 500 nm thick on a mirror, with no reflection at its front, absorbs 3.6. With only the radiative loss of a perfect absorber with that gap, a film's efficiency would be 7.6%.", "Without the coupling, by the same functional and shift, absorption would reach 1 per μm at 2.98 eV, which is 0.12 eV above its band gap of 2.86 eV; the index at 589 nm would be 2.47; the Abbe number would be 7.8; a film's efficiency would be 4.9%.", "The remaining notes are on the crystal's structure and ground state.", "The ground state's band edges weren't searched for again with spin–orbit coupling, so its gap with that may be too wide."]}, "run_times": {"this_property": ["r²SCAN single point (20 atoms, 12 k-points): 16 s on 4 vCPUs (AMD EPYC).", "r²SCAN single point (20 atoms, 75 k-points): 20 s on 16 vCPUs (AMD EPYC).", "r²SCAN single point with band energies (20 atoms, 12 k-points, bands at 42 k-points): 37 s on 16 vCPUs (AMD EPYC).", "r²SCAN single point with band energies (20 atoms, 12 k-points, bands at 5 k-points): 25 s on 4 vCPUs (AMD EPYC).", "HSE06 single point with band energies (20 atoms, 12 k-points, bands at 5 k-points): 43 s on 32 vCPUs (AMD EPYC).", "r²SCAN+SOC single point with band energies (20 atoms, 12 k-points, with a search for the band edges over many further k-points): 42 s on 16 vCPUs (AMD EPYC).", "r²SCAN+SOC single point with independent-particle optics (20 atoms, 18 k-points, 144-point k-mesh for the optics, 684 bands): 12 min on 16 vCPUs (AMD EPYC).", "r²SCAN single point with independent-particle optics (20 atoms, 18 k-points, 144-point k-mesh for the optics, 342 bands): 1.7 min on 16 vCPUs (AMD EPYC).", "r²SCAN single point with independent-particle optics (20 atoms, 30 k-points, 342 bands, k·p interpolation between the k-points): 4.3 min on 4 vCPUs (AMD EPYC).", "Together these used 4.7 vCPU-hours."]}}